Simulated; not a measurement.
{"formula": "Cu2GeSe3", "space_group": "Cc", "property": "quasiparticle band gap", "method": {"name": "G₀W₀ from HSE06 with the DFT code's correction for the incomplete basis, without phonons or spin–orbit coupling", "program": "The DFT code, with the basis correction from", "known_error": "In our tests on 40 compounds of Cu, G₀W₀ from HSE06 with the basis correction and the self-energy's diagonal alone missed 27 measured band gaps by 0.2 eV on average (by 5% in the median) and by 0.9 at worst, and was too wide in 20 and too narrow in 7. It lay from 0.15 eV above to 0.96 eV above the 13 measured optical gaps, which excitons can lower, and differed from them by 14% in the median. Spin–orbit coupling was included in 1 of those tests."}, "notes": ["Coordinates of k are in the reciprocal axes of the conventional cell."], "values": {"band_gap_eV": 0.5, "gap_type": "indirect, but nearly direct", "valence_top_at": "near k = (0.08, 0.06, −0.01)", "conduction_bottom_at": "Γ", "least_direct_gap_eV": 0.55, "least_direct_gap_at": "near k = (0.03, 0, 0)", "numerical_error_eV": 0.25, "quasiparticle_weight_at_valence_top": 0.71, "quasiparticle_weight_at_conduction_bottom": 0.74, "gap_between_the_same_states_in_HSE06_eV": 0.39, "gap_between_the_same_states_with_bare_exchange_eV": 6.3}, "measured": ["Measured: band gap 0.81 eV (300 K, optical absorption edge)."], "structure": {"cell": {"a": 6.784, "b": 11.822, "c": 6.826, "beta": 109.16}, "sites": [["Cu", "4a", 0, 0.0842, 0], ["Cu", "4a", 0.0117, 0.2521, 0.5025], ["Ge", "4a", 0.0228, 0.4129, 0.0196], ["Se", "4a", 0.3798, 0.0847, 0.1314], ["Se", "4a", 0.3851, 0.2498, 0.6321], ["Se", "4a", 0.3931, 0.4151, 0.1281]], "relaxed_in": "r²SCAN", "starting_structure": "a measured one from the Crystallography Open Database"}, "ground_state": {"method": "r²SCAN", "program": "dft", "energy_above_hull_meV_per_atom": 12, "band_gap_eV": 0.07, "magnetic_order": "none"}, "notes_on_the_results": {"notes": ["At their nearest, the two edges' k-points lie 0.08 Å⁻¹ apart.", "On 24 k-points, with the screening and the empty bands cut off at 100 eV, G₀W₀'s gap is an unconverged 0.24 eV between the final edge states. Extrapolating the mesh, from 8 and 24 points, changes that by +0.04 eV. The DFT code's own correction for the incomplete basis, taken from two further runs on that finer mesh, one without it and one with it and with the program's own choice of bands and screening cutoff, changes it by +0.21 eV. An edge lies between the mesh's points, where the correction is interpolated. The numerical error is about ±0.25 eV, mostly from the basis. The basis's share of that error isn't measured for this crystal, but is taken as 40% of the correction, and at least 0.25 eV.", "The compact d levels of Cu converge very slowly with the basis in GW, so where they form a band edge, the gap rests on the DFT code's correction for that basis, and may be off by a few tenths of an eV.", "Spin–orbit coupling leaves r²SCAN with little or no gap, so its effect isn't estimated.", "As is usual, this G₀W₀ takes only the self-energy's diagonal, and linearises the quasiparticle equation. The weights Z are from the runs without the basis correction.", "The DFT code gives the quasiparticle levels and their correction for the basis, and our own scripts extrapolate them in k-points and interpolate them onto a denser mesh of k-points."]}, "run_times": {"this_property": ["G₀W₀@HSE06 quasiparticle energies with their ground state (12 atoms, 2×2×2 k-mesh, 687 bands, 100 eV screening cutoff): 96 s on 4 vCPUs (AMD EPYC).", "G₀W₀@HSE06 quasiparticle energies with their ground state (12 atoms, 24 k-points, 687 bands, 100 eV screening cutoff): 98 s on 16 vCPUs (AMD EPYC).", "r²SCAN single point with band energies, 2 runs (12 atoms, 192 k-points): 18 s (bands at 4 k-points) and 21 s (bands at 6 k-points) on 16 vCPUs (AMD EPYC).", "G₀W₀@HSE06 quasiparticle energies without the basis correction, with their ground state (12 atoms, 24 k-points, 687 bands, 100 eV screening cutoff): 5.7 min on 4 vCPUs (Intel Xeon).", "G₀W₀@HSE06 quasiparticle energies with the basis correction, with their ground state (12 atoms, 24 k-points, 457 bands, 101 eV screening cutoff): 4.2 min on 4 vCPUs (Intel Xeon).", "r²SCAN+SOC single point with band energies (12 atoms, 5×5×5 k-mesh, with a search for the band edges over many further k-points): 65 s on 16 vCPUs (AMD EPYC).", "Together these used 1.7 vCPU-hours."]}}